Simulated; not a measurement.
{"what": "The passage of one Co atom through graphene with a trivacancy.", "series": ["Metals through graphene with a trivacancy (the metal changes)", "Co through openings in graphene (the opening changes)"], "method": "Plane-wave PAW DFT in our DFT code, with a smooth cutoff about 510 eV, Gaussian smearing of 0.05 eV, a dipole correction and a search for lower electronic states at each minimum and top. Structures, and every value that names no other method, are from r²SCAN+rVV10 on a shifted 2×2 k-mesh, at its own lattice constant. The values of HSE06+rVV10, rev-vdW-DF2, RPBE are single points at those structures, and not their own minima or saddles. HSE06's rVV10 has our DFT code's own fitted damping. RPBE has no dispersion. Each value under energies includes the change that r²SCAN+rVV10 gave on a shifted 4×4 k-mesh. The periodic cell is neutral, with one guest, and the sheet free-standing, with no substrate, metal film or field. Energies are static, with no zero-point or thermal terms, and with collinear spin and no spin–orbit coupling.", "search": "The learned potential PET-MAD-S 1.6 proposed the structures: it dropped the atom on up to ten spots of each face (or of one, where they're alike) and put it at 16 random places in the sheet, all within 2.9 Å of the defect's middle. The minima and tops given here were then relaxed in r²SCAN+rVV10, with every atom free and the cell fixed, the tops by a climbing elastic band. The atom was also dropped into the widest channel in r²SCAN+rVV10 itself. The path is the lowest over all those hops, which may be joined through copies by symmetry. Hops that looked far lower than the highest weren't climbed. No path was tried on which the atom stays behind in place of one of the sheet's, so a lower route may exist. The landings and the path were chosen on the coarser k-mesh. In choosing the deepest minimum, one more within 0.15 eV of the lowest was also compared on the finer one.", "lab_check": "The barriers are unchecked, as we found no measured one for a metal's passage through a known opening. Against related measurements, mostly on supported sheets or bulk crystals, r²SCAN+rVV10 missed two of our marks. Taking a top under the free atom's energy plus 0.3 eV as passable, it gave 4 of 5 reported outcomes (3 of them inferred with DFT's help), but not the only one that was blocked, Au at bilayer silica. For K on graphene it gave a binding 46% (0.46 eV) stronger, and a height just over 7% lower, than those on graphite, against marks of 25% and 7%. It met our marks on 6 bond lengths in graphene's holes (1.2% off on average; 4 are EXAFS fits of N-doped carbon powders) and on adatoms' sites and magnetism (5 of 6 right, but not Co's site).", "known_errors": "The search can miss a lower path or minimum. A second one, with other random starts and twice the effort, moved 5 of 58 random cases' barriers by over 0.1 eV: one down by 0.4 eV (53%), and four up by 8 to 14%. Another learned potential led DFT to a barrier over 0.1 eV lower in 2 of 27 (by 4 to 5%), and to such a deeper minimum in 1 of 28 (by 7% of its binding). Cells about twice as large moved 10 barriers by 0.05 eV on average (1.5% of their mean, but 45% of the smallest), and their binding energies by up to 7%, though the cases that depend most on the k-mesh weren't among them. In 4 cases VASP, on the same structures, differed by up to 0.02 eV in the barrier (at most 8%) and up to 0.13 eV in the binding energy (29% of that one).", "definitions": "A minimum counts if the guest has pulled none of the sheet's atoms from its place and lies within 3.7 Å of the defect's axis, or else only where no other was found. A landing is the lowest such one that an atom dropped from that side relaxed into, which can lie within the sheet, or at which the proposed paths stopped at over 0.5 Å from the middle on that side, if the way from there has the same top. A barrier is the path's top over that landing, so it leaves out the energy to get away again afterwards. The binding energy is the free atom's and the empty sheet's, less that of the deepest minimum that counts, which needn't lie on the path. A height is over the sheet's middle plane, as that lies about the atom. The solid metal is hcp Co.", "empty_sheet": {"cell": "C69", "unstrained_lattice_constant_A": 2.455, "faces_are_alike": true, "widest_straight_channel_radius_to_the_nuclei_A": 1.91, "buckling_A": 0.0, "cell_moment_muB": {"r²SCAN+rVV10": 1.0, "HSE06+rVV10": 1.0, "rev-vdW-DF2": 1.0, "RPBE": 1.0}, "about_the_moments": "On the finer k-mesh r²SCAN+rVV10 gives the cell 0.5 μB, so these moments, and the splitting of any levels, come partly from the coarser one.", "work_function_of_the_upper_face_eV": 4.8, "about": "This is the lowest form that was found from starts near the plain cut. One whose atoms have hopped to other sites could be lower.", "largest_move_as_the_opening_relaxed_A": 0.47}, "free_atom_moment_muB": {"r²SCAN+rVV10": 3.0, "HSE06+rVV10": 3.0, "rev-vdW-DF2": 3.0, "RPBE": 3.0}, "outcome": "A negative barrier means that those single points put the top's structure under the landing's, so that they show no barrier at that structure. In r²SCAN+rVV10 the opening holds the atom 5.5 eV more tightly than the perfect sheet does, so getting away costs more than passing.", "energies": {"barrier_from_above_eV": {"r²SCAN+rVV10": 0.01, "HSE06+rVV10": 0.04, "rev-vdW-DF2": 0.0, "RPBE": -0.01}, "binding_energy_eV": {"r²SCAN+rVV10": 6.34, "HSE06+rVV10": 5.74, "rev-vdW-DF2": 6.24, "RPBE": 5.22}, "top_over_the_free_atom_eV": {"r²SCAN+rVV10": -6.33, "HSE06+rVV10": -5.7, "rev-vdW-DF2": -6.24, "RPBE": -5.23}, "deepest_minimum_over_the_solid_metal_eV": {"r²SCAN+rVV10": -1.45}, "top_over_the_solid_metal_eV": {"r²SCAN+rVV10": -1.44}, "deepest_minimum_over_an_adatom_on_the_perfect_sheet_eV": {"r²SCAN+rVV10": -5.52, "HSE06+rVV10": -5.47, "rev-vdW-DF2": -5.46, "RPBE": -5.08}, "top_over_an_adatom_on_the_perfect_sheet_eV": {"r²SCAN+rVV10": -5.51, "HSE06+rVV10": -5.43, "rev-vdW-DF2": -5.46, "RPBE": -5.09}}, "agreement": {"barrier_from_above": "The 4 functionals span 0.05 eV, and differ in sign.", "binding_energy": "The 4 functionals span 1.12 eV (18% of r²SCAN+rVV10's value), and agree on the sign.", "top_over_the_free_atom": "The 4 functionals span 1.10 eV (17% of r²SCAN+rVV10's value), and agree on the sign."}, "landing_from_above": {"height_A": 0.24, "nearest_neighbours_A": {"C": [1.81, 1.9, 1.93]}, "guest_hirshfeld_moment_muB": 1.62, "guest_bader_charge_e": 0.91, "sheet_bonds_opened": ["C–C from 1.81 to 2.53 Å"], "largest_move_of_a_sheet_atom_A": 0.41, "cell_moment_muB": {"r²SCAN+rVV10": 1.0, "HSE06+rVV10": 1.0, "rev-vdW-DF2": 1.0, "RPBE": 1.0}, "work_function_of_the_upper_face_eV": 4.45}, "top_of_the_path": {"height_A": -0.05, "nearest_neighbours_A": {"C": [1.81, 1.86, 1.92]}, "guest_hirshfeld_moment_muB": 1.38, "guest_bader_charge_e": 0.89, "sheet_bonds_opened": ["C–C from 1.81 to 2.54 Å"], "largest_move_of_a_sheet_atom_A": 0.43, "cell_moment_muB": {"r²SCAN+rVV10": 1.0, "HSE06+rVV10": 1.0, "rev-vdW-DF2": 1.0, "RPBE": 1.0}, "work_function_of_the_upper_face_eV": 4.48, "energy_of_bending_the_sheet_alone_eV": 1.52}, "path": {"about": "From above to below, in r²SCAN+rVV10, without the finer mesh. Energies count from the landing from above, and the images' include the smearing's entropy.", "steps": [{"minimum_eV": 0.0, "height_A": 0.24, "nearest_neighbours_A": {"C": [1.81, 1.9, 1.93]}}, {"hop": "climbed", "top_eV": 0.02, "images_height_A": [0.24, 0.21, 0.07, -0.05, -0.23, -0.24], "images_eV": [0.0, 0.0, 0.02, 0.02, 0.0, 0.0], "images_cell_moment_muB": [1.0, 1.0, 1.0, 1.0, 1.0, 1.0]}, {"minimum_eV": 0.0, "height_A": -0.24, "nearest_neighbours_A": {"C": [1.81, 1.9, 1.93]}}], "crosses_this_far_from_the_axis_A": 0.7}, "structures": {"about": "Cartesian positions in Å, from r²SCAN+rVV10, of the guest and of 24 of the sheet's atoms about its way.", "cell": [[14.728, 0.0, 0.0], [-7.364, 12.755, 0.0], [0.0, 0.0, 14.0]], "empty": ["C -1.23 2.19 0.00", "C 0.00 1.60 0.00", "C -1.24 3.63 0.00", "C 2.44 -4.03 0.00", "C 1.39 -1.63 0.00", "C 2.46 -2.60 0.00", "C 2.37 -0.11 0.00", "C 3.69 -0.62 0.00", "C 1.23 2.19 0.00", "C 2.40 1.37 0.00", "C 0.00 4.33 0.00", "C 1.24 3.63 0.00", "C 3.74 -2.02 0.00", "C 4.90 0.11 0.00", "C 3.64 2.16 0.00", "C -3.69 -0.61 0.00", "C -3.74 -2.02 0.00", "C -2.46 -2.60 0.00", "C -2.38 -0.10 0.00", "C -3.65 2.17 0.00", "C -2.40 1.37 0.00", "C 0.00 -3.87 0.00", "C -1.38 -1.64 0.00", "C 0.00 -2.23 0.00"], "landing_from_above": ["Co 0.61 -0.30 0.27", "C -1.14 2.21 0.02", "C 0.09 1.56 0.10", "C -1.20 3.65 -0.01", "C 2.44 -4.11 -0.03", "C 1.20 -1.99 0.01", "C 2.42 -2.69 -0.01", "C 2.43 0.21 0.12", "C 3.63 -0.53 0.07", "C 1.26 2.33 0.07", "C 2.50 1.61 0.09", "C 0.01 4.39 0.00", "C 1.25 3.72 0.02", "C 3.65 -1.97 0.02", "C 4.89 0.16 0.04", "C 3.72 2.30 0.05", "C -3.68 -0.61 0.00", "C -3.74 -2.02 -0.01", "C -2.48 -2.66 -0.01", "C -2.42 -0.01 -0.01", "C -3.62 2.18 -0.01", "C -2.36 1.42 0.00", "C -0.04 -4.07 -0.03", "C -1.34 -1.87 -0.02", "C -0.07 -2.61 -0.03"], "top_of_the_path": ["Co 0.63 -0.28 -0.07", "C -1.14 2.22 0.00", "C 0.09 1.56 -0.02", "C -1.20 3.65 0.00", "C 2.43 -4.11 0.00", "C 1.18 -2.00 -0.03", "C 2.41 -2.69 -0.02", "C 2.43 0.22 -0.01", "C 3.63 -0.53 -0.01", "C 1.26 2.33 -0.01", "C 2.50 1.62 -0.01", "C 0.01 4.40 0.01", "C 1.25 3.73 0.00", "C 3.64 -1.96 -0.02", "C 4.89 0.16 -0.01", "C 3.72 2.30 0.00", "C -3.67 -0.61 -0.01", "C -3.73 -2.01 0.00", "C -2.48 -2.67 0.00", "C -2.43 0.01 -0.01", "C -3.62 2.19 0.00", "C -2.36 1.43 0.00", "C -0.04 -4.10 0.01", "C -1.32 -1.91 0.00", "C -0.06 -2.65 0.00"]}, "run_times": ["relaxation with r²SCAN+rVV10 in our DFT code (2 atoms): 4 s on 8 vCPUs (AMD EPYC).", "starting structures, relaxed by the learned potential PET-MAD-S 1.6 (69 atoms): 50 s on 4 vCPUs (AMD EPYC).", "r²SCAN+rVV10 relaxations in our DFT code, with searches for lower electronic states, 23 runs (69 to 70 atoms): 84 to 730 s each on 16 vCPUs (AMD EPYC).", "a search for resting places and paths, by the learned potential PET-MAD-S 1.6 (70 atoms): 135 s on 8 vCPUs (AMD EPYC).", "r²SCAN+rVV10 climbing elastic band in our DFT code, with a search for lower electronic states at its top, 2 runs (70 atoms): 5,688 to 6,057 s each on 16 vCPUs (AMD EPYC).", "single points in our DFT code, with searches for lower electronic states, by r²SCAN+rVV10, rev-vdW-DF2, RPBE, 5 runs (1 to 70 atoms): 174 to 1,504 s each on 16 vCPUs (AMD EPYC, Intel Xeon).", "HSE06+rVV10 single point in our DFT code, started from r²SCAN+rVV10's, with searches for lower electronic states, 4 runs (1 to 70 atoms): 24 to 46 s each on one H200.", "single points in our DFT code, with searches for lower electronic states, by r²SCAN+rVV10 (69 atoms): 154 s on 16 vCPUs (AMD EPYC).", "r²SCAN+rVV10 relaxation of the solid metal in our DFT code (2 atoms): 12 s on 8 vCPUs (AMD EPYC)."]}